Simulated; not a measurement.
{"formula": "PbTiO3", "space_group": "P4mm", "property": "point defect", "of": {"defect": "interstitial H"}, "method": {"name": "DD-RSH-CAM supercell at one k-point, with the atoms relaxed from where r²SCAN left them after a search in PBEsol, and corrected for its size, with r²SCAN's changes of energy in a larger supercell of 125 atoms", "program": "VASP 6.6.1, with our DFT code for the band gap and the permittivities, and pydefect 0.10.1 for the correction", "known_error": "Hydrogen's levels were 0.13 eV from measured ones on average in eight semiconductors, though in wide gaps it came out deep where a shallow state is also seen; those tests had no larger supercell and no relaxation in the hybrid."}, "notes": ["Charges from +1 to −1 were calculated, in a supercell of 60 atoms whose images lie 9.7 Å apart. There, at one mean-value k-point, away from Γ, VASP relaxed 18 defect structures with PBEsol, and then, with r²SCAN, the best at each charge that the defect held. A relaxation stops, often at its first step in the second functional, once it is predicted to gain under 4 meV more in the first or 8 meV in the second, and that gain is counted. One that runs out of steps may have up to 50 meV left. The size correction (after Kumagai and Oba) uses a static permittivity of 17 to 52 by axis.", "VASP then relaxed the perfect cell and four of the defect's structures in DD-RSH-CAM, on the same lattice. The perfect cell's atoms moved by up to 0.04 Å, which gained 0.24 eV, and the defect's structures were given the same moves beforehand. The valence-band top is the perfect cell's highest level, moved by r²SCAN's step from its k-point to the true top. The gap of 3.85 eV is DD-RSH-CAM's by our DFT code on r²SCAN's structure, plus the 0.08 eV by which relaxing widened it at the cell's k-point. These values leave out spin–orbit coupling, which narrows the ground state's gap by 0.02 eV. DD-RSH-CAM's share of exact exchange falls from 100% at short range to 17% at long range, which is the inverse of the crystal's electronic permittivity, and is half way between at 0.3 Å. Where a band edge is made of d levels whose shell isn't full, DD-RSH-CAM's gap can be far too wide: by 1 to 3 eV in the monoxides from MnO to NiO (Liu et al., 2020, J. Phys.: Condens. Matter 32, 015502). In our tests it is 0.7 eV too wide in TiO₂, whose shell is empty, and in LiCoO₂, whose cobalt has no moment, it is 6.5 eV where HSE06 gives 4.2.", "Only its likeliest places were calculated, so a lower one may have been missed. Only the nearest neighbours are listed, so longer bonds may be left out.", "The remaining notes are on the crystal's structure and ground state.", "The gap in r²SCAN is typically 20 to 30% too narrow, by our tests."], "caution": "The crystal's structure or ground state is in some doubt; see the notes after the results.", "structure": {"cell": {"a": 3.842, "c": 4.486}, "sites": [["Pb", "1a", 0, 0, 0], ["Ti", "1b", 0.5, 0.5, 0.4515], ["O", "1b", 0.5, 0.5, 0.8397], ["O", "2c", 0.5, 0, 0.3486]], "relaxed_in": "r²SCAN", "starting_structure": "a measured one from the Crystallography Open Database"}, "values": {"host_band_gap_eV": 3.85, "stable_charges": [1, 0, -1], "transition_levels": [{"charges": "+1/0", "above_valence_band_eV": 2.78, "below_conduction_band_eV": 1.07}, {"charges": "0/-1", "above_valence_band_eV": 3.68, "below_conduction_band_eV": 0.17}], "capture_of_a_carrier": {"charge_before": 0, "captures": "hole", "zero_phonon_line_eV": 2.78, "relaxation_energy_eV": 1.12, "mean_phonon_energy_meV": 80, "huang_rhys_factor": 14.0, "classical_barrier_to_nonradiative_capture_eV": 0.61, "emission_peak_if_radiative_eV": 1.66, "emission_width_at_300_K_eV": 0.74}}, "ground_state": {"method": "r²SCAN", "program": "our DFT code", "energy_above_hull_meV_per_atom": 0, "magnetic_order": "none"}, "notes_on_the_results": {"notes": ["With r²SCAN, VASP also relaxed the states that are stable or nearly so in a larger supercell, of 125 atoms whose images lie 12.4 Å apart, and corrected them likewise. That changed their energies by −0.01 eV at +1, −0.09 eV at 0 and −0.04 eV at −1. DD-RSH-CAM wasn't run in that cell, and its energies at those charges are given the same changes.", "As the Fermi level rises through the gap, the defect's charge goes from +1 to 0, then −1. (+1/0) lies 2.78 eV above the valence-band top and 1.07 eV below the conduction-band bottom. (0/−1) lies 3.68 eV above the valence-band top and 0.17 eV below the conduction-band bottom.", "Counting from the valence-band top, the study from r²SCAN's energies, in HSE06's gap of 3.1 eV, has (+1/−1) at 2.71 eV. That puts (+1/−1) 0.35 eV below HSE06's conduction-band bottom.", "At a charge of +1, it has 1 O at 0.96 Å. At a charge of 0, with one unpaired electron and 90% of the atoms' spin on one Ti, it has 1 O at 0.96 Å. At a charge of −1, it has 1 Ti at 1.65 Å.", "The defect's own relaxation in DD-RSH-CAM gained 0.02 eV at +1, 0.20 eV at 0 and 0.03 eV at −1.", "From H₂ gas at 1000 K and 1 bar, whatever else that would form, H⁺ costs −1.10 eV with the Fermi level at the valence-band top.", "At a charge of 0 the defect can capture a hole from the valence-band top, which frees 2.78 eV. The atoms then move, by 2.3 amu^½ Å in mass-weighted distance, and give 1.12 eV to phonons, so the emission peaks at 1.66 eV. Of that relaxation, 0.29 eV is the correction for the cell's size, mostly for the ions' polarisation beyond it. The motion and its forces are only those within the cell. By the forces that set off that motion, the phonons' mean energy is 80 meV, and so the Huang–Rhys factor is 14. That makes the band 0.70 eV wide at half its height in the cold, and 0.74 eV at 300 K. The two states' parabolas cross 0.61 eV up, which is the classical barrier to capture without light. Any error in DD-RSH-CAM's gap passes into these energies. Stiff modes rule the phonons' mean energy, so the Huang–Rhys factor is a lower bound. This hybrid's light wasn't checked against measurement.", "The remaining notes are on the crystal's structure and ground state.", "Its cell's c ends 8% longer than in the measured structure from which it began, which is beyond the usual error."]}, "run_times": {"this_property": ["Our DFT code, r²SCAN DFPT permittivity and Born charges with their ground state (5 atoms, 150 k-points, further k-points of its own for the field's response): 5 s on 4 vCPUs (AMD EPYC).", "Our DFT code, RPA@r²SCAN dielectric matrix at one q-point with its ground state (5 atoms, 8 k-points, 594 empty bands, 150 eV screening cutoff): 3 s on 4 vCPUs (AMD EPYC).", "Our DFT code, DD-RSH-CAM single point (5 atoms, 180 k-points): 11 s on 16 vCPUs (AMD EPYC).", "Our DFT code, DD-RSH-CAM's screened stand-in single point with band energies (5 atoms, 180 k-points, bands at 2 k-points): 15 s on 16 vCPUs (AMD EPYC).", "Our DFT code, r²SCAN single point, 2 runs (5 atoms): 3 s (150 k-points) and 5 s (588 k-points) on 4 vCPUs (AMD EPYC).", "Our DFT code, HSE06 single point with band energies (5 atoms, 180 k-points, bands at 2 k-points): 19 s on 16 vCPUs (AMD EPYC).", "Our DFT code, r²SCAN single point with band energies (5 atoms, 256 k-points, bands at 4 k-points): 7 s on 4 vCPUs (Intel Xeon).", "Our DFT code, r²SCAN DFPT Γ-point phonons, permittivity and Born charges with their ground state (5 atoms, 150 k-points, further k-points of its own for the field's response): 19 s on 4 vCPUs (Intel Xeon 6975P-C).", "pydefect, finite-size charge corrections, 28 runs: 2 to 4 s each on 4 vCPUs (AMD EPYC), summing to 62 s.", "Its runs, timed or not, include those on the perfect crystal, and the semilocal search for the defect's structures."]}}